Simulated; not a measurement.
{"formula": "CaLaNi4Sn2", "space_group": "P-6m2", "property": "Mössbauer parameters", "of": {"nucleus": "119Sn"}, "method": {"name": "r²SCAN", "program": "dft", "known_error": "In our tests its isomer shifts missed 27 measured ones by 0.12 mm/s on average, and its splittings were typically a quarter off, and too large for tin(II)."}, "notes": ["The parameters are for atoms at rest. Velocities are for the γ ray of 23.87 keV. The splitting has the sign of eQVzz, for the excited level's tabulated quadrupole moment Q of −132 mb (Stone, IAEA, INDC(NDS)-0833, 2021).", "The isomer shift is against CaSnO₃ or SnO₂, from the density at the nucleus by a straight line that is fitted to the measured shifts of 27 sites. How well it ranks similar crystals hasn't been tested.", "Spin–orbit coupling is left out, which can move the gradients at and beside Sn. In our tests it moved some heavy elements' by next to nothing, and Bi's in Bi₂Se₃ by over half."], "structure": {"cell": {"a": 4.353, "c": 9.687}, "sites": [["Ca", "1a", 0, 0, 0], ["La", "1d", "1/3", "2/3", 0.5], ["Ni", "2g", 0, 0, 0.2938], ["Ni", "2h", "1/3", "2/3", 0.2112], ["Sn", "2i", "2/3", "1/3", 0.2414]], "relaxed_in": "r²SCAN", "starting_structure": "a calculated one from the Open Quantum Materials Database"}, "values": {"sites": {"Sn": {"isomer_shift_mm_per_s": 1.5, "quadrupole_splitting_mm_per_s": -1.47, "Vzz_1e21_V_per_m2": 17.7, "asymmetry": 0, "Vzz_axis": "along c"}}}, "ground_state": {"method": "r²SCAN", "program": "dft", "energy_above_hull_meV_per_atom": 62, "magnetic_order": "none"}, "notes_on_the_results": {"notes": ["By Löwdin's projections, Sn's valence shell holds 1.39 s and 3.32 p electrons, of which the p orbital along the axis of Vzz holds 1.06 electrons, and the two across it 1.13 each on average. These counts move charge from anions to cations, so they compare only between sites with like neighbours, and to about 0.03 electron. In our tests an imbalance of under 0.2 electron followed the gradient poorly. In a few test crystals an s electron was worth about +3.6 mm/s of shift, and a p electron −0.4."]}, "run_times": {"this_property": ["r²SCAN single point with electric field gradients (8 atoms, 3,249 k-points): 29 s on 16 vCPUs (AMD EPYC).", "r²SCAN single point with electric field gradients (8 atoms, 1,575 k-points): 53 s on 4 vCPUs (AMD EPYC).", "r²SCAN single point (8 atoms, 720 k-points): 47 s on 4 vCPUs (AMD EPYC).", "Together these used 14 vCPU-minutes."]}}